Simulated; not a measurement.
{"formula": "YPd2P2", "space_group": "P4/nmm", "property": "relaxed structure and formation energy", "method": {"name": "r²SCAN", "program": "dft", "known_error": "On compounds other than oxides and halides in our tests, it missed measured formation enthalpies by 0.06 eV per atom and volumes by 1.6% on average. Its competing phases and elements may have used any of our builds. Put on one zero, their energies agreed within 0.13 meV per atom in nine of ten, but about one magnetic run in fifty ended in another state."}, "notes": ["A learned potential took the relaxation's first steps, and DFT finished it. No distortion of lower symmetry was looked for, except any that an order of spins or orbitals brings, so the crystal may be unstable against one.", "The hull is built from a list of measured and predicted phases of these elements, in the same method. Most of those were relaxed by a learned potential and then loosely by DFT, which in a few left the potential's cell as it was.", "In our tests the cohesive energies of 22 transition metals missed by 0.4 eV per atom on average, and a compound carries its elements' errors in proportion.", "The states at the Fermi level are averaged over about 0.1 eV.", "A label such as Pd1 counts that element's sites, in the structure's order.", "The formation energy is relative to hcp Y (ferromagnetic in r²SCAN, unlike the real metal; the moments lower that metal by about 40 meV per Y atom), fcc Pd (ferromagnetic in r²SCAN, unlike the real metal; the moments lower that metal by about 10 meV per Pd atom) and black P (measured enthalpies usually start from red P or else from white P, which lies higher)."], "values": {"formation_energy_eV_per_atom": -0.949, "energy_above_hull_meV_per_atom": 114, "cohesive_energy_eV_per_atom": 4.77, "band_gap_eV": 0.0, "states_at_fermi_level_per_eV_per_atom": 0.28, "unenhanced_sommerfeld_coefficient_mJ_per_K2_per_mol_of_atoms": 0.67, "density_g_per_cm3": 7.11, "volume_Å3_per_atom": 16.99, "magnetic_order": "none", "dimensions_of_bonding": 3, "is_polar": false, "nearest_neighbours_Å": {"Pd–P": 2.34, "Y–P": 3.12}, "neighbours": {"Y": "8 P (4 at 3.12 and 4 at 3.22 Å) and 9 Pd (4 at 3.22, 4 at 3.23 and 1 at 3.40 Å) [1 more P at 3.68 Å]", "Pd1": "4 P at 2.47 Å, 4 Pd at 3.00 Å and 4 Y at 3.22 Å [PdP₄ tetrahedron, angles 105 to 119°]", "Pd2": "5 P (1 at 2.34 and 4 at 2.40 Å) and 5 Y (4 at 3.23 and 1 at 3.40 Å) [distorted PdP₅ square pyramid]", "P1": "4 Pd at 2.40 Å and 4 Y at 3.12 Å", "P2": "5 Pd (1 at 2.34 and 4 at 2.47 Å) and 4 Y at 3.22 Å"}, "lowest_mixture_of_other_formulas": [{"formula": "YPd4P2", "space_group": "Pnma", "share_of_atoms": 0.6, "formation_energy_eV_per_atom": -0.917, "structure_is_by_analogy": true}, {"formula": "YP", "space_group": "Fm-3m", "share_of_atoms": 0.229, "formation_energy_eV_per_atom": -1.872, "structure_is_from": "the Materials Project"}, {"formula": "PdP2", "space_group": "C2/c", "share_of_atoms": 0.171, "formation_energy_eV_per_atom": -0.497, "structure_is_from": "the Materials Project"}], "energy_above_that_mixture_meV_per_atom": 114}, "structure": {"origin_choice": 2, "cell": {"a": 4.248, "c": 9.416}, "sites": [["Y", "2c", 0.25, 0.25, 0.257], ["Pd", "2a", 0.75, 0.25, 0], ["Pd", "2c", 0.25, 0.25, 0.6177], ["P", "2b", 0.75, 0.25, 0.5], ["P", "2c", 0.25, 0.25, 0.8666]], "relaxed_in": "r²SCAN", "before_relaxation": {"source": "a guess, made by putting other elements into a known structure and scaling its cell", "space_group": "P4/nmm", "origin_choice": 2, "cell": {"a": 4.254, "c": 9.425}, "sites": [["Y", "2c", 0.25, 0.25, 0.2415], ["Pd", "2a", 0.75, 0.25, 0], ["Pd", "2c", 0.25, 0.25, 0.6229], ["P", "2b", 0.75, 0.25, 0.5], ["P", "2c", 0.25, 0.25, 0.8732]]}}, "notes_on_the_results": {"notes": ["Through its 8 P, Y shares faces with 4 Y and 5 Pd, edges with 4 Y and 4 Pd, and corners with 4 Y and 12 Pd. Through its 4 P, Pd1 shares edges with 4 Y and 4 Pd, and corners with 8 Y and 8 Pd (Pd–P–Pd 119 to 121°). Through its 5 P, Pd2 shares faces with 5 Y, edges with 4 Pd, and corners with 4 Y and 8 Pd (Pd–P–Pd 121 to 125°).", "Another structure of this formula, one from the Materials Project in space group I4/mmm, lies 68 meV per atom below the crystal. That structure has a formation energy of −1.017 eV per atom and 16.5 Å³ per atom, and is listed with 5 atoms in its primitive cell. On its own mesh of k-points, that structure's gap is zero in r²SCAN.", "No lower state came from starting with parallel spins.", "Its electrons could fill whole bands, but these overlap the next by at least 1.97 eV."]}, "run_times": {"relaxation_and_ground_state": ["The learned potential PET-MAD, first guess at the structure, which DFT may not use (10 atoms): 12 s on 4 vCPUs (AMD EPYC).", "r²SCAN single point, 5 runs (10 atoms): from 8 s (196 k-points, light settings) to 17 s (512 k-points) on 4 vCPUs (Intel Xeon), summing to 65 s.", "r²SCAN relaxation (10 atoms, 256 k-points, 5 steps): 5 s on 16 vCPUs (AMD EPYC).", "r²SCAN single point with band energies (10 atoms, 294 k-points, bands at 144 k-points): 11 s on 16 vCPUs (Intel Xeon).", "Together these used 9.4 vCPU-minutes."]}}